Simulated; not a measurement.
{"formula": "BaGaSbO5", "space_group": "C2/c", "property": "Bader charges", "method": {"name": "r²SCAN, with Bader's analysis of the density", "program": "our DFT code", "known_error": "In our tests on over 100 crystals, our DFT code's and VASP's mean charges of an element differed by 0.01 e in the median, and by about 0.3 e at most, in perchlorates, where our DFT code's match a calculation with all the electrons."}, "notes": ["A Bader charge is not an oxidation state: in a salt it's usually smaller, and in an alloy it also counts how the atoms share the space.", "Our own script averages the atoms' charges, and gives any maximum of the density on a bond between two like atoms of a non-metal or metalloid to those atoms.", "The values leave out spin–orbit coupling.", "The remaining notes are on the crystal's structure and ground state.", "The gap in r²SCAN is typically 20 to 30% too narrow, by our tests."], "values": {"mean_charges_e": {"Ba": 1.62, "Ga": 1.94, "Sb": 3.11, "O": -1.34}, "mean_basin_volumes_Å3": {"Ba": 22.9, "Ga": 9.1, "Sb": 8.9, "O": 14.6}}, "structure": {"cell": {"a": 7.058, "b": 9.5, "c": 7.449, "beta": 113.94}, "sites": [["Ba", "4e", 0, 0.3373, 0.25], ["Ga", "4e", 0, 0.6938, 0.25], ["Sb", "4a", 0, 0, 0], ["O", "4e", 0, 0.0626, 0.25], ["O", "8f", 0.0929, 0.1941, 0.5986], ["O", "8f", 0.2048, 0.4294, 0.9131]], "relaxed_in": "r²SCAN", "starting_structure": "a calculated one from the Alexandria database"}, "ground_state": {"method": "r²SCAN", "program": "our DFT code", "energy_above_hull_meV_per_atom": 37, "magnetic_order": "none"}, "run_times": {"this_property": ["Our DFT code, r²SCAN single point with Bader charges (16 atoms, 180 k-points): 10 s on 16 vCPUs (AMD EPYC)."]}}